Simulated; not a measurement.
{"formula": "SrSeO3", "space_group": "P2_1/m", "property": "point defect", "of": {"defect": "La on Sr's site"}, "method": {"name": "HSE06 supercell at one k-point, with the atoms held where r²SCAN left them after a search in PBEsol, and corrected for its size", "program": "VASP 6.6.1, with our DFT code for the band gap and the permittivities, and pydefect 0.10.1 for the correction", "known_error": "Twenty donors' levels were 0.13 eV from measured ones on average, but the eight deeper than 0.1 eV were 0.3 off and the worst 1.2."}, "notes": ["Charges from +1 to −1 were calculated, in a supercell of 60 atoms whose images lie 10.5 Å apart. There, at one mean-value k-point, away from Γ, VASP relaxed eleven defect structures with PBEsol, and then, with r²SCAN, the best at each charge that the defect held. A relaxation stops, often at its first step in the second functional, once it is predicted to gain under 4 meV more in the first or 8 meV in the second, and that gain is counted. One that runs out of steps may have up to 50 meV left. The size correction (after Kumagai and Oba) uses a static permittivity of 7.7 to 18.5 by axis.", "Where La has a partly filled d or f shell, its levels are less sure, since its structures and spins come from semilocal functionals, and a hybrid too can misplace such a shell.", "This La has its usual valence at a charge of +1, so at −1 the last electrons may be trapped on the host's atoms beside it. Only the nearest neighbours are listed, so longer bonds may be left out.", "The remaining notes are on the crystal's structure and ground state.", "The gap in r²SCAN is typically 20 to 30% too narrow, by our tests."], "caution": "Some of these results are doubtful; see the notes after them.", "values": {"host_band_gap_eV": 5.15, "stable_charges": [1, -1], "transition_levels": [{"charges": "+1/-1", "above_valence_band_eV": 3.68, "below_conduction_band_eV": 1.47}]}, "structure": {"cell": {"a": 4.469, "b": 5.476, "c": 6.55, "beta": 107.23}, "sites": [["Sr", "2e", 0.1563, 0.25, 0.2997], ["Se", "2e", 0.4326, 0.25, 0.8422], ["O", "2e", 0.8275, 0.25, 0.8899], ["O", "4f", 0.3222, 0.0103, 0.6708]], "relaxed_in": "r²SCAN", "starting_structure": "a measured one from the Crystallography Open Database"}, "ground_state": {"method": "r²SCAN", "program": "our DFT code", "energy_above_hull_meV_per_atom": 0, "magnetic_order": "none"}, "notes_on_the_results": {"notes": ["VASP then ran HSE06 on three of the defect's structures and on the perfect cell, with the atoms held. Those are the states that were stable in r²SCAN or might become so, with any other spin that lay lowest in PBEsol but that neither of the two could hold, and the hybrid hasn't tested any other charge. The valence-band top is the perfect cell's highest level, moved by r²SCAN's step from its k-point to the true top, and the gap of 5.1 eV is HSE06's by our DFT code.", "As the Fermi level rises through the gap, the defect's charge goes from +1 to −1. (+1/−1) lies 3.68 eV above the valence-band top and 1.47 eV below the conduction-band bottom. It takes more than one electron at once (negative U), and there the charge 0 lies 0.51 eV higher.", "Counting from the valence-band top, the study from r²SCAN's energies, in the same gap, has (+1/−1) at 3.58 eV.", "At a charge of +1, it has 9 O at 2.50 to 2.89 Å, where Sr had 9 O at 2.62 to 3.02 Å. At a charge of −1, it has 8 O at 2.07 to 2.82 Å, where Sr had 9 O at 2.62 to 3.02 Å (of which 1 O is now 3.44 Å away), and one O atom has moved 0.8 Å off its site.", "HSE06 often makes so wide a gap too narrow, by a few tenths of an eV or, in the widest, by over 2 eV, so levels may lie further from one edge or both than is given, and one just inside the true gap may be missed."]}, "run_times": {"this_property": ["Our DFT code, r²SCAN single point (10 atoms, 60 k-points): 7 s on 4 vCPUs (AMD EPYC).", "Our DFT code, HSE06 single point with band energies (10 atoms, 36 k-points, bands at 2 k-points): 23 s on 16 vCPUs (AMD EPYC).", "Our DFT code, r²SCAN single point with band energies (10 atoms, 144 k-points, bands at 4 k-points): 6 s on 4 vCPUs (AMD EPYC).", "Our DFT code, r²SCAN DFPT Γ-point phonons, permittivity and Born charges with their ground state (10 atoms, 60 k-points, further k-points of its own for the field's response): 18 s on 16 vCPUs (AMD EPYC).", "pydefect, finite-size charge corrections, 12 runs: 2 s each on 4 vCPUs, summing to 24 s.", "Its runs, timed or not, include those on the perfect crystal, and the semilocal search for the defect's structures."]}}